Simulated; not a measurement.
{"formula": "Ca3YIn2", "space_group": "Pmc2_1", "property": "electric field gradients and quadrupole couplings", "method": {"name": "r²SCAN", "program": "dft", "known_error": "In our tests on 74 crystals, 83 quadrupole couplings of various elements lay typically 10% from the measured ones, and within 25% four times in five, though small ones can be far off."}, "notes": ["The gradients are for atoms at rest. Vzz is the tensor's principal value of largest size. A coupling is the size of eQVzz/h, for the isotope's tabulated quadrupole moment Q (Stone, IAEA, INDC(NDS)-0833, 2021). A site's number counts its element's sites in the structure's order.", "Spin–orbit coupling is left out, which can move the gradients at and beside In. In our tests it moved some heavy elements' by next to nothing, and Bi's in Bi₂Se₃ by over half."], "caution": "Some of these results are doubtful; see the notes after them.", "structure": {"cell": {"a": 5.274, "b": 9.789, "c": 7.181}, "sites": [["Ca", "2a", 0, 0.052, 0], ["Ca", "2a", 0, 0.3148, 0.3566], ["Ca", "2b", 0.5, 0.1802, 0.7082], ["Y", "2b", 0.5, 0.4522, 0.0608], ["In", "2a", 0, 0.367, 0.8085], ["In", "2b", 0.5, 0.1498, 0.2495]], "relaxed_in": "r²SCAN", "starting_structure": "a calculated one from the Alexandria database"}, "values": {"sites": {"Ca1": {"Vzz_1e21_V_per_m2": 1.14, "asymmetry": 0.49, "isotope": "43Ca", "quadrupole_coupling_size_MHz": 1.12, "highest_NQR_line_MHz": 0.235}, "Ca2": {"Vzz_1e21_V_per_m2": 1.64, "asymmetry": 0.53, "isotope": "43Ca", "quadrupole_coupling_size_MHz": 1.61, "highest_NQR_line_MHz": 0.336}, "Ca3": {"Vzz_1e21_V_per_m2": -1.03, "asymmetry": 0.99, "isotope": "43Ca", "quadrupole_coupling_size_MHz": 1.02, "highest_NQR_line_MHz": 0.194}, "Y": {"Vzz_1e21_V_per_m2": -3.53, "asymmetry": 0.42}, "In1": {"Vzz_1e21_V_per_m2": 8.81, "asymmetry": 0.8, "Vzz_axis": "at 73° to its shortest bond (to Ca)", "isotope": "115In", "quadrupole_coupling_size_MHz": 165, "highest_NQR_line_MHz": 26.0}, "In2": {"Vzz_1e21_V_per_m2": 9.8, "asymmetry": 0.49, "Vzz_axis": "at 67° to its shortest bond (to Ca)", "isotope": "115In", "quadrupole_coupling_size_MHz": 183, "highest_NQR_line_MHz": 29.9}}}, "ground_state": {"method": "r²SCAN", "program": "dft", "energy_above_hull_meV_per_atom": 23, "magnetic_order": "none"}, "notes_on_the_results": {"notes": ["By Löwdin's projections, In1's p orbital along the axis of Vzz holds 0.86 electrons, and the two across it 1.01 each on average; In2's p orbital along the axis of Vzz holds 0.88 electrons, and the two across it 1.03 each on average. These counts move charge from anions to cations, so they compare only between sites with like neighbours, and to about 0.03 electron. In our tests an imbalance of under 0.2 electron followed the gradient poorly.", "At Ca1, Ca2, Ca3 and Y, a coarser mesh of k-points may change the gradient by up to a quarter, or by 0.04 × 10²¹ V/m² where it is small.", "Where the asymmetry is near 1, Vzz's sign and axis say little."]}, "run_times": {"this_property": ["r²SCAN single point with electric field gradients, 2 runs (12 atoms): 15 s (240 k-points) and 30 s (540 k-points) on 16 vCPUs (AMD EPYC).", "r²SCAN single point (12 atoms, 240 k-points): 22 s on 16 vCPUs (AMD EPYC).", "Together these used 18 vCPU-minutes."]}}